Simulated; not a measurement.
{"formula": "FeRhTeO6", "space_group": "P4_2nm", "property": "infrared spectrum", "method": {"name": "r²SCAN+U (U = 2.5 eV on Fe), from the harmonic vibrations at Γ and the Born charges, with those charges from Berry phases, and with the electronic permittivity in HSE06", "program": "dft", "known_error": "In our tests of r²SCAN on 200 measured infrared and Raman lines of 41 crystals, half of the frequencies were within 1.6% and nine in ten within 7%, soft ones worst, but no intensity was compared with a measurement; none of those tests was on a magnet."}, "notes": ["In our tests HSE06's electronic permittivity was 5% below the measured one in MnO, and 7 to 25% below PBEsol+U's in four oxides.", "By symmetry, the optical modes are 3B1 + 9B2, seen in Raman spectra alone; 8A1 + 14E, seen in both Raman and infrared spectra; and 3A2, seen in neither.", "Only a few kinds of bond are examined in naming a mode's motion, so it may also stretch others.", "The magnetic order has less symmetry than the atoms, and the modes are averaged over its domains, so any splitting that it causes is left out.", "The lines are at their harmonic, transverse frequencies. Stability away from Γ wasn't calculated. Intensities are areas, averaged over directions and for a mole of the formula as it's written. A relative one has the largest as 100, and is null where symmetry forbids the line. Brackets give the direction of the field that is absorbed. Only the main shares of the kinetic energy are given.", "The values leave out spin–orbit coupling.", "The remaining notes are on the crystal's structure and ground state.", "In our tests on oxides, the gap in r²SCAN with a U missed measured ones by 0.5 eV on average, and was about as often too wide as too narrow.", "r²SCAN+U can choose the wrong magnetic order, or give one to a crystal that really has none."], "caution": "Some of these results are doubtful; see the notes after them.", "values": {"infrared_active_lines": 22, "strongest_line_cm-1": 634, "its_intensity_km_per_mol": 2001, "total_intensity_km_per_mol": 7278, "highest_polar_longitudinal_frequency_cm-1": 752, "lines": [{"frequency_cm-1": 105, "symmetry": "B1", "relative_intensity": null, "raman_active": true, "kinetic_energy": "O 100%"}, {"frequency_cm-1": 119, "symmetry": "E (⊥ c)", "relative_intensity": 0, "raman_active": true, "kinetic_energy": "Te 58%, Fe 24%"}, {"frequency_cm-1": 165, "symmetry": "E (⊥ c)", "relative_intensity": 0, "raman_active": true, "kinetic_energy": "Rh 48%, Fe 36%"}, {"frequency_cm-1": 192, "symmetry": "B2", "relative_intensity": null, "raman_active": true, "kinetic_energy": "Te 43%, Rh 26%, Fe 22%"}, {"frequency_cm-1": 204, "symmetry": "A2", "relative_intensity": null, "raman_active": false, "kinetic_energy": "O 100%"}, {"frequency_cm-1": 224, "symmetry": "E (⊥ c)", "relative_intensity": 21, "raman_active": true, "kinetic_energy": "Fe 62%, O 26%"}, {"frequency_cm-1": 240, "symmetry": "E (⊥ c)", "relative_intensity": 13, "raman_active": true, "kinetic_energy": "O 67%"}, {"frequency_cm-1": 255, "symmetry": "A2", "relative_intensity": null, "raman_active": false, "kinetic_energy": "O 100%"}, {"frequency_cm-1": 259, "symmetry": "B2", "relative_intensity": null, "raman_active": true, "kinetic_energy": "Rh 56%, Te 25%, O 17%"}, {"frequency_cm-1": 271, "symmetry": "E (⊥ c)", "relative_intensity": 0, "raman_active": true, "kinetic_energy": "O 32%, Te 31%, Fe 21%"}, {"frequency_cm-1": 291, "symmetry": "E (⊥ c)", "relative_intensity": 0, "raman_active": true, "kinetic_energy": "O 59%, Rh 21%"}, {"frequency_cm-1": 294, "symmetry": "B2", "relative_intensity": null, "raman_active": true, "kinetic_energy": "Fe 63%, O 19%, Te 15%"}, {"frequency_cm-1": 295, "symmetry": "E (⊥ c)", "relative_intensity": 5, "raman_active": true, "kinetic_energy": "O 61%, Rh 19%"}, {"frequency_cm-1": 299, "symmetry": "A1 (∥ c)", "relative_intensity": 16, "raman_active": true, "kinetic_energy": "Fe 56%, Rh 39%"}, {"frequency_cm-1": 309, "symmetry": "B1", "relative_intensity": null, "raman_active": true, "kinetic_energy": "O 100%"}, {"frequency_cm-1": 328, "symmetry": "A1 (∥ c)", "relative_intensity": 0, "raman_active": true, "kinetic_energy": "Te 52%, Fe 26%, Rh 18%"}, {"frequency_cm-1": 328, "symmetry": "E (⊥ c)", "relative_intensity": 27, "raman_active": true, "kinetic_energy": "O 41%, Te 24%, Rh 20%"}, {"frequency_cm-1": 359, "symmetry": "B1", "relative_intensity": null, "raman_active": true, "kinetic_energy": "O 100%"}, {"frequency_cm-1": 367, "symmetry": "A2", "relative_intensity": null, "raman_active": false, "kinetic_energy": "O 100%"}, {"frequency_cm-1": 483, "symmetry": "E (⊥ c)", "relative_intensity": 14, "raman_active": true, "kinetic_energy": "O 93%", "motion": "stretches Fe–O"}, {"frequency_cm-1": 501, "symmetry": "A1 (∥ c)", "relative_intensity": 99, "raman_active": true, "kinetic_energy": "O 76%"}, {"frequency_cm-1": 515, "symmetry": "E (⊥ c)", "relative_intensity": 0, "raman_active": true, "kinetic_energy": "O 95%"}, {"frequency_cm-1": 522, "symmetry": "B2", "relative_intensity": null, "raman_active": true, "kinetic_energy": "O 93%"}, {"frequency_cm-1": 552, "symmetry": "E (⊥ c)", "relative_intensity": 0, "raman_active": true, "kinetic_energy": "O 94%", "motion": "stretches Te–O"}, {"frequency_cm-1": 560, "symmetry": "A1 (∥ c)", "relative_intensity": 10, "raman_active": true, "kinetic_energy": "O 98%"}, {"frequency_cm-1": 570, "symmetry": "E (⊥ c)", "relative_intensity": 48, "raman_active": true, "kinetic_energy": "O 94%", "motion": "stretches Te–O"}, {"frequency_cm-1": 580, "symmetry": "A1 (∥ c)", "relative_intensity": 0, "raman_active": true, "kinetic_energy": "O 98%"}, {"frequency_cm-1": 593, "symmetry": "B2", "relative_intensity": null, "raman_active": true, "kinetic_energy": "O 87%"}, {"frequency_cm-1": 610, "symmetry": "E (⊥ c)", "relative_intensity": 5, "raman_active": true, "kinetic_energy": "O 95%", "motion": "stretches Fe–O and Te–O"}, {"frequency_cm-1": 631, "symmetry": "B2", "relative_intensity": null, "raman_active": true, "kinetic_energy": "O 85%", "motion": "stretches Fe–O"}, {"frequency_cm-1": 634, "symmetry": "E (⊥ c)", "relative_intensity": 100, "raman_active": true, "kinetic_energy": "O 92%", "motion": "stretches Te–O"}, {"frequency_cm-1": 646, "symmetry": "A1 (∥ c)", "relative_intensity": 1, "raman_active": true, "kinetic_energy": "O 100%", "motion": "stretches Te–O"}, {"frequency_cm-1": 664, "symmetry": "B2", "relative_intensity": null, "raman_active": true, "kinetic_energy": "O 95%", "motion": "stretches Te–O"}, {"frequency_cm-1": 719, "symmetry": "A1 (∥ c)", "relative_intensity": 0, "raman_active": true, "kinetic_energy": "O 99%", "motion": "stretches Fe–O and Te–O"}, {"frequency_cm-1": 735, "symmetry": "B2", "relative_intensity": null, "raman_active": true, "kinetic_energy": "O 97%", "motion": "stretches Te–O and Fe–O"}, {"frequency_cm-1": 750, "symmetry": "B2", "relative_intensity": null, "raman_active": true, "kinetic_energy": "O 99%", "motion": "stretches Te–O"}, {"frequency_cm-1": 751, "symmetry": "A1 (∥ c)", "relative_intensity": 0, "raman_active": true, "kinetic_energy": "O 98%", "motion": "stretches Te–O"}]}, "structure": {"cell": {"a": 4.616, "c": 9.185}, "sites": [["Fe", "2a", 0, 0, 0], ["Rh", "2a", 0, 0, 0.33], ["Te", "2a", 0, 0, 0.6652], ["O", "4c", 0.1901, 0.1901, 0.8272], ["O", "4c", 0.1917, 0.1917, 0.503], ["O", "4c", 0.2019, 0.2019, 0.1613]], "relaxed_in": "r²SCAN+U (U = 2.5 eV on Fe)", "starting_structure": "a calculated one from the Alexandria database"}, "ground_state": {"method": "r²SCAN+U", "program": "dft", "energy_above_hull_meV_per_atom": 0, "magnetic_order": "antiferromagnetic"}, "notes_on_the_results": {"notes": ["The second strongest line, at 501 cm⁻¹, is 99% as strong as the strongest, so a small error could make them change places.", "The Born charges, as means over directions and each element's atoms, are 4.34 for Fe, 2.16 for Rh, 5.83 for Te and −2.05 for O. A line's dipole needn't follow from the mean Born charges, since their principal values run from 1.30 to 2.73 for Rh, from 4.69 to 6.87 for Te and from −3.16 to −1.01 for O."]}, "run_times": {"this_property": ["r²SCAN+U finite-difference Γ-point phonons with their ground state (36 atoms, 72 k-points, spin-polarised): 37 min on 16 vCPUs (AMD EPYC).", "r²SCAN+U single point with Berry-phase polarisation, 55 runs (36 atoms, 128 k-points, spin-polarised): 42 s to 2.4 min each on 16 vCPUs (AMD EPYC), summing to 1.7 h.", "HSE06 single point (36 atoms, 24 k-points, spin-polarised): 99 s on 16 vCPUs (AMD EPYC).", "HSE06 DFPT permittivity and Born charges with their ground state (36 atoms, 24 k-points, further k-points of its own for the field's response, spin-polarised): 13 min on 32 vCPUs (AMD EPYC).", "Together these used 44 vCPU-hours."]}}